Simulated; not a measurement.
{"molecule": "BMe2(OtBu)", "what": "How (tert-butoxy)dimethylborane ionises, takes up an electron and breaks into ions, in the gas", "formula": "C6H15BO", "ligands": {"Me": "methyl", "OtBu": "tert-butoxo"}, "about": "Each species is calculated as one molecule in vacuum, in its lowest form found. Molecules are chosen to fill series, and some have never been made.", "series": ["The ions of MMe2(OtBu), in the gas", "The ions of B(OtBu)X2, in the gas", "The ions of BMe2X, in the gas", "Ions by the loss of Me from MMe2(OtBu), in the gas", "Ions by the loss of X from B(OtBu)X2, in the gas", "Ions by the loss of Me from BMe2X, in the gas", "Ions by the loss of OtBu from MMe2(OtBu), in the gas", "Ions by the loss of OtBu from B(OtBu)X2, in the gas", "Ions by the loss of X from BMe2X, in the gas"], "method": {"program": "PySCF 2.15.1, with density fitting. Our own code converges most of its orbitals, by direct minimisation, moves the atoms, and does some of its sums in a faster order.", "structures": "Relaxed in ωB97X-D3(BJ) and def2-TZVP (def2-SVP on C and H past 12 atoms), with core potentials beyond Kr, and with diffuse s and p functions for an anion. Differences of its forces gave the harmonic vibrations. Hirshfeld's charges and spins rest on spherical, spin-restricted Hartree–Fock atoms in their ground configurations, with fractional fillings.", "search": "A neutral's shapes, conformers and spins were searched with the learned potential OrbMol-v2, and then with DFT. Each ion was relaxed in its likely spins, first in def2-SVP, from the neutral's structure, from forms that the potential proposed and, with up to 8 atoms, from stretched and bent ones. It's the lowest form that any start reached, even if its bonds changed. Other isomers weren't searched for, and may lie lower.", "energies": "Differences of single points on those structures, with all electrons and scalar relativity (X2C), in x2c-TZVPPall with diffuse s, p and d functions (on H, x2c-TZVPall with a diffuse s). Each electronic state is the lowest found in ωB97X-D3(BJ), and the other methods start from it. Open shells are unrestricted, and so is a singlet where that was found to lower it. The main method is ωB97M-V, whose VV10 term is added after convergence, and B2GP-PLYP is a double hybrid. Each species has the spin that is lowest in ωB97M-V, unless all three other functionals put another lower. PBE0, and r²SCAN more so, tend to spread a hole or an extra electron too widely, which makes such ions too stable. An anion counts only if it holds its electron, in ωB97M-V and at its own structure, since the energy of one that doesn't depends on the basis.", "CCSD(T)": "On BHandHLYP's determinant of the same state, in x2c-QZVPPall with diffuse s to f functions (on H, x2c-TZVPPall with diffuse s and p). The empty orbitals are cut to the natural ones with fillings over about 10⁻⁴, and MP2 adds the rest. The valence is correlated, with the outer core of groups 1 to 12 and the filled d shell of groups 13 and 14. It isn't extrapolated to a complete basis.", "shared_terms": "Every method's value includes the same spin–orbit shift, from two-component X2C with Boettger's screening, in a split-valence basis, with 30% exact and 70% non-collinear Slater exchange, whose spin part is scaled where a transition metal's spin would otherwise change. In tests that scaling itself lowered a state by up to 0.14 eV (2% of an ionisation energy), and which states had it isn't recorded. The shift can also miss much of a degenerate level's lowering, which matters most in small radicals of heavy metals. Adiabatic values and thresholds are for 0 K, with the same unscaled zero-point energies. Vertical ones have none. An affinity is positive where the anion lies below the neutral.", "neutrals_whose_search_was_refined_in_PBE0-D3(BJ)_in_dft": ["BMe2(OtBu)", "BMe(OtBu)", "CH3", "BMe2", "OtBu"]}, "checks_against_measurements": ["On 58 measured vertical ionisation energies of main-group molecules (all closed-shell, and mostly halides, hydrides and organics), ωB97M-V is off by a mean of 0.14 eV (1.3%), which passes the limit of 3% that was set beforehand, as do its trends. It had no case like this one, so this counts as unchecked.", "On 34 measured adiabatic ionisation energies of main-group molecules (mostly small hydrides, halides and alkyls, and none of Ga, In, Sn or Zn), ωB97M-V is off by a mean of 0.16 eV (1.6%), which passes the limit of 3% that was set beforehand, as do its trends. It had no case like this one, so this counts as unchecked.", "On 16 measured thresholds of dissociative ionisation (of halomethanes, three hydrides and three carbonyls), ωB97M-V is off by a mean of 0.25 eV (2.1%), which passes the limit of 3% that was set beforehand, as do its trends. It had no case like this one, so this counts as unchecked.", "Vertical affinities and the other thresholds have no check of their own."], "check_of_the_search": "120 of these molecules, of up to 25 atoms, were drawn at random and calculated again from other starts, with twice the search. Of 63 main-group ones, 59 kept their ionisation energies and adiabatic affinity within 0.05 eV (about 0.5% of an ionisation energy), and in 1 a value changed by over 0.2 eV or only one search found the ion. Of 57 with a transition metal, 54 kept their ionisation energies and adiabatic affinity within 0.05 eV (about 0.5% of an ionisation energy), and in none a value changed by over 0.2 eV or only one search found the ion.", "check_in_a_second_code": "Psi4 1.11 repeated ωB97M-V's single points for 56 small molecules drawn at random, from its own first guess and with no search for the electronic state. Of 99 adiabatic ionisation energies and affinities, 88 agree within 0.02 eV (about 0.2% of an ionisation energy, or 1% of an affinity), and 9 differ by over 0.1 eV. In 8 of those Psi4's total energies are the higher, as they would be if it stopped in a higher state. The median difference is 0.3 meV. ", "ionisation": {"vertical_ionisation_energy": {"eV": {"ωB97M-V": 9.88, "PBE0-D3(BJ)": 9.58, "r²SCAN-D4": 9.31, "B2GP-PLYP-D3(BJ)": 9.89, "CCSD(T)": 10.05}, "agreement": "They agree on its sign, and span 0.74 eV (7% of ωB97M-V's).", "of_which_eV": {"spin–orbit": 0.0}}, "adiabatic_ionisation_energy": {"eV": {"ωB97M-V": 9.15, "PBE0-D3(BJ)": 8.94, "r²SCAN-D4": 8.74, "B2GP-PLYP-D3(BJ)": 9.09, "CCSD(T)": 9.29}, "agreement": "They agree on its sign, and span 0.55 eV (6% of ωB97M-V's).", "of_which_eV": {"zero-point": -0.1, "spin–orbit": 0.0}}, "the_ion's_relaxation_from_the_neutral's_structure_in_ωB97M-V_eV": -0.63, "the_orbital_that_is_emptied_in_ωB97M-V": {"percent_on": {"C 2p": 46, "O 2p": 34, "H 1s": 6, "B 2p": 6}, "rms_radius_Å": 1.9, "without_that_electron_it_is_a": "doublet"}}, "attachment": {"notes": ["At the neutral's structure, BMe2(OtBu)⁻ isn't bound in these calculations, so no vertical affinity is given.", "No form of BMe2(OtBu)⁻ was found that holds its electron and lies less than 1 eV above BMe2(OtBu), in ωB97X-D3(BJ) and without zero-point energy."]}, "breaking": {"a_threshold_is": "The least energy that an electron has to bring, for two parts at rest in their lowest forms. An ion can appear later than that, since no barrier or rate of breaking is calculated, and attachment happens only at the molecule's resonances, which aren't calculated either. A negative threshold means that the step gives out energy. To break a bond into neutrals or an ion pair, an electron usually has to excite the molecule first, which can take several eV more than the energy given. Only the breaks that are listed were calculated, and another, such as one within a ligand or the loss of H2 or HX, may need less.", "breaks": [{"parts": [{"species": "BMe(OtBu)", "name": "(tert-butoxo)(methyl)boron", "spins": {"BMe(OtBu)": "doublet", "BMe(OtBu)⁺": "singlet", "BMe(OtBu)⁻": "singlet"}, "in_ωB97M-V_eV": {"adiabatic ionisation energy": 5.11}}, {"species": "CH3", "name": "methyl radical", "spins": {"CH3": "doublet", "CH3⁺": "singlet", "CH3⁻": "singlet"}, "in_ωB97M-V_eV": {"adiabatic ionisation energy": 9.74, "adiabatic electron affinity": 0.05}}], "thresholds": [{"bond dissociation energy at 0 K": "BMe2(OtBu) → BMe(OtBu) + CH3", "eV": {"ωB97M-V": 4.32, "PBE0-D3(BJ)": 4.1, "r²SCAN-D4": 3.88, "CCSD(T)": 4.23}, "of_which_eV": {"zero-point": -0.26, "spin–orbit": 0.0}}, {"dissociative ionisation": "e⁻ + BMe2(OtBu) → BMe(OtBu)⁺ + CH3 + 2 e⁻", "eV": {"ωB97M-V": 9.43, "PBE0-D3(BJ)": 9.45, "r²SCAN-D4": 9.27, "B2GP-PLYP-D3(BJ)": 9.32, "CCSD(T)": 9.52}, "agreement": "They agree on its sign, and span 0.25 eV (3% of ωB97M-V's).", "of_which_eV": {"zero-point": -0.25, "spin–orbit": 0.0}, "dissociation_energy_of_BMe2(OtBu)⁺_into_these_in_ωB97M-V_eV": 0.29}, {"dissociative ionisation": "e⁻ + BMe2(OtBu) → BMe(OtBu) + CH3⁺ + 2 e⁻", "eV": {"ωB97M-V": 14.06, "PBE0-D3(BJ)": 14.09, "r²SCAN-D4": 14.03, "B2GP-PLYP-D3(BJ)": 13.92, "CCSD(T)": 14.03}, "agreement": "They agree on its sign, and span 0.17 eV (1% of ωB97M-V's).", "of_which_eV": {"zero-point": -0.22, "spin–orbit": 0.0}, "dissociation_energy_of_BMe2(OtBu)⁺_into_these_in_ωB97M-V_eV": 4.91}, {"dissociative attachment": "e⁻ + BMe2(OtBu) → BMe(OtBu)⁻ + CH3", "eV": {"ωB97M-V": 4.17, "PBE0-D3(BJ)": 4.15}, "of_which_eV": {"zero-point": -0.33, "spin–orbit": 0.0}}, {"dissociative attachment": "e⁻ + BMe2(OtBu) → BMe(OtBu) + CH3⁻", "eV": {"ωB97M-V": 4.27, "PBE0-D3(BJ)": 4.17, "r²SCAN-D4": 4.01, "B2GP-PLYP-D3(BJ)": 4.19, "CCSD(T)": 4.17}, "agreement": "They agree on its sign, and span 0.26 eV (6% of ωB97M-V's).", "of_which_eV": {"zero-point": -0.29, "spin–orbit": 0.0}}, {"ion pair": "e⁻ + BMe2(OtBu) → BMe(OtBu)⁺ + CH3⁻ + e⁻", "eV": {"ωB97M-V": 9.38, "PBE0-D3(BJ)": 9.52, "r²SCAN-D4": 9.4, "B2GP-PLYP-D3(BJ)": 9.37, "CCSD(T)": 9.47}, "agreement": "They agree on its sign, and span 0.15 eV (2% of ωB97M-V's).", "of_which_eV": {"zero-point": -0.28, "spin–orbit": 0.0}}]}, {"parts": [{"species": "BMe2", "name": "dimethylboron", "spins": {"BMe2": "doublet", "BMe2⁺": "singlet", "BMe2⁻": "singlet"}, "in_ωB97M-V_eV": {"adiabatic ionisation energy": 5.87, "adiabatic electron affinity": 0.06}}, {"species": "OtBu", "name": "tert-butoxyl radical", "spins": {"OtBu": "doublet", "OtBu⁺": "singlet", "OtBu⁻": "singlet"}, "in_ωB97M-V_eV": {"adiabatic electron affinity": 1.78}, "notes": ["OtBu⁺ has 1 stretched or broken C–C bond (2.40 Å) and 1 new C–O contact at a bonding distance (1.47 Å).", "In the search's def2-SVP, the lowest form with the neutral's bonds is a triplet 3.6 eV higher, which may not be a minimum."]}], "thresholds": [{"bond dissociation energy at 0 K": "BMe2(OtBu) → BMe2 + OtBu", "eV": {"ωB97M-V": 5.82, "PBE0-D3(BJ)": 5.54, "r²SCAN-D4": 5.42, "B2GP-PLYP-D3(BJ)": 5.77, "CCSD(T)": 5.86}, "agreement": "They agree on its sign, and span 0.44 eV (8% of ωB97M-V's).", "of_which_eV": {"zero-point": -0.22, "spin–orbit": 0.0}}, {"dissociative ionisation": "e⁻ + BMe2(OtBu) → BMe2⁺ + OtBu + 2 e⁻", "eV": {"ωB97M-V": 11.69, "PBE0-D3(BJ)": 11.62, "r²SCAN-D4": 11.52, "B2GP-PLYP-D3(BJ)": 11.77, "CCSD(T)": 11.93}, "agreement": "They agree on its sign, and span 0.41 eV (4% of ωB97M-V's).", "of_which_eV": {"zero-point": -0.22, "spin–orbit": 0.0}, "dissociation_energy_of_BMe2(OtBu)⁺_into_these_in_ωB97M-V_eV": 2.54}, {"dissociative ionisation": "e⁻ + BMe2(OtBu) → BMe2 + OtBu⁺ (rearranged) + 2 e⁻", "eV": {"ωB97M-V": 11.65, "PBE0-D3(BJ)": 11.45, "r²SCAN-D4": 11.35, "B2GP-PLYP-D3(BJ)": 11.59, "CCSD(T)": 11.78}, "agreement": "They agree on its sign, and span 0.43 eV (4% of ωB97M-V's).", "of_which_eV": {"zero-point": -0.18, "spin–orbit": 0.0}, "dissociation_energy_of_BMe2(OtBu)⁺_into_these_in_ωB97M-V_eV": 2.5}, {"dissociative attachment": "e⁻ + BMe2(OtBu) → BMe2⁻ + OtBu", "eV": {"ωB97M-V": 5.77, "PBE0-D3(BJ)": 5.66, "r²SCAN-D4": 5.57, "B2GP-PLYP-D3(BJ)": 5.82, "CCSD(T)": 5.69}, "agreement": "They agree on its sign, and span 0.25 eV (4% of ωB97M-V's).", "of_which_eV": {"zero-point": -0.27, "spin–orbit": 0.0}}, {"dissociative attachment": "e⁻ + BMe2(OtBu) → BMe2 + OtBu⁻", "eV": {"ωB97M-V": 4.05, "PBE0-D3(BJ)": 3.88, "r²SCAN-D4": 3.71, "B2GP-PLYP-D3(BJ)": 3.95, "CCSD(T)": 3.97}, "agreement": "They agree on its sign, and span 0.34 eV (8% of ωB97M-V's).", "of_which_eV": {"zero-point": -0.27, "spin–orbit": 0.0}}, {"ion pair": "e⁻ + BMe2(OtBu) → BMe2⁺ + OtBu⁻ + e⁻", "eV": {"ωB97M-V": 9.91, "PBE0-D3(BJ)": 9.96, "r²SCAN-D4": 9.82, "B2GP-PLYP-D3(BJ)": 9.94, "CCSD(T)": 10.04}, "agreement": "They agree on its sign, and span 0.22 eV (2% of ωB97M-V's).", "of_which_eV": {"zero-point": -0.28, "spin–orbit": 0.0}}]}], "notes": ["In ωB97M-V the lowest dissociative ionisation here is e⁻ + BMe2(OtBu) → BMe(OtBu)⁺ + CH3 + 2 e⁻, at 9.43 eV. It's the lowest in the other methods too.", "In ωB97M-V the lowest dissociative attachment here is e⁻ + BMe2(OtBu) → BMe2 + OtBu⁻, at 4.05 eV. It's the lowest in the other methods too."]}, "structures": [{"species": "BMe2(OtBu)", "spin": "singlet", "in_ωB97X-D3(BJ)": {"parts": [{"part": "B", "count": 1, "Hirshfeld_charge_e": 0.22}, {"part": "Me", "count": 2, "distances_Å": {"B–C": 1.588}, "Hirshfeld_charge_e": -0.08}, {"part": "OtBu", "count": 1, "distances_Å": {"B–O": 1.361}, "Hirshfeld_charge_e": -0.05}], "angles_degrees": {"C–B–C": [119], "C–B–O": [115, 126]}, "zero_point_energy_eV": 5.595, "atoms_Å": "B 0.000 0.000 0.000; C -1.108 0.486 -1.028; H -1.369 -0.205 -1.840; H -0.749 1.419 -1.500; H -2.033 0.757 -0.494; C 0.005 0.620 1.456; H -0.844 0.204 2.029; H -0.154 1.711 1.437; H 0.927 0.402 2.016; C 0.171 -2.700 -1.666; C 1.278 -1.670 -1.431; C 1.472 -0.749 -2.638; C 2.593 -2.385 -1.111; O 0.988 -0.904 -0.244; H 0.435 -3.357 -2.510; H 0.042 -3.325 -0.769; H -0.790 -2.221 -1.896; H 0.538 -0.255 -2.936; H 1.838 -1.331 -3.498; H 2.219 0.025 -2.404; H 2.907 -3.022 -1.953; H 3.386 -1.650 -0.910; H 2.474 -3.015 -0.217"}}, {"species": "BMe2(OtBu)⁺", "spin": "doublet", "⟨S²⟩_in_ωB97M-V": 0.76, "starts_relaxed": {"by the learned potential": 26, "by DFT": 3}, "in_ωB97X-D3(BJ)": {"parts": [{"part": "B", "count": 1, "Hirshfeld_charge_e": 0.31, "Hirshfeld_spin": 0.12}, {"part": "Me", "count": 1, "distances_Å": {"B–C": 1.701}, "Hirshfeld_charge_e": 0.22, "Hirshfeld_spin": 0.38}, {"part": "Me", "count": 1, "distances_Å": {"B–C": 1.614}, "Hirshfeld_charge_e": 0.17, "Hirshfeld_spin": 0.24}, {"part": "OtBu", "count": 1, "distances_Å": {"B–O": 1.271}, "Hirshfeld_charge_e": 0.3, "Hirshfeld_spin": 0.26}], "angles_degrees": {"C–B–C": [109], "C–B–O": [122, 129]}, "zero_point_energy_eV": 5.494, "atoms_Å": "B 0.000 0.000 0.000; C -1.224 0.711 -0.944; H -1.598 -0.109 -1.571; H -0.656 1.466 -1.510; H -1.989 1.155 -0.300; C -0.073 0.611 1.492; H -0.951 0.167 1.985; H -0.177 1.703 1.463; H 0.861 0.303 1.986; C 0.221 -2.799 -1.794; C 1.294 -1.741 -1.597; C 1.482 -0.832 -2.801; C 2.605 -2.319 -1.085; O 0.807 -0.857 -0.479; H 0.555 -3.496 -2.577; H 0.058 -3.374 -0.871; H -0.731 -2.357 -2.123; H 0.529 -0.399 -3.138; H 1.887 -1.431 -3.630; H 2.198 -0.026 -2.583; H 3.020 -2.985 -1.856; H 3.336 -1.522 -0.885; H 2.446 -2.906 -0.170"}}], "run_times": ["ωB97X-D3(BJ) relaxations of a neutral species, with its vibrations, and its single points in four functionals and with spin–orbit coupling, and its ions at that structure, its Hartree–Fock orbitals and its dipole in small fields, in PySCF, 2 runs (19 to 23 atoms): 749 to 1,030 s each on 8 vCPUs (AMD EPYC, Intel Xeon).", "CCSD(T) in a quadruple-zeta basis, in PySCF, 3 runs (23 atoms): 1,038 to 11,048 s each on 32 vCPUs (AMD EPYC, Intel Xeon).", "search over the ions' shapes, conformers and spins, with the learned potential OrbMol-v2, 5 runs (4 to 23 atoms): 24 to 151 s each on 4 vCPUs (AMD EPYC).", "ωB97X-D3(BJ) relaxations of a cation, with its vibrations, and its single points in four functionals and with spin–orbit coupling, in PySCF, 2 runs (19 to 23 atoms): 775 to 1,143 s each on 8 vCPUs (AMD EPYC).", "ωB97X-D3(BJ) relaxations of an anion, in PySCF (23 atoms): 242 s on 8 vCPUs (AMD EPYC).", "CCSD(T) in a quadruple-zeta basis, in PySCF, 5 runs (19 atoms): 455 to 3,851 s each on 16 vCPUs (AMD EPYC).", "ωB97X-D3(BJ) relaxations of an anion, with its vibrations, and its single points in four functionals and with spin–orbit coupling, in PySCF (19 atoms): 650 s on 8 vCPUs (AMD EPYC).", "ωB97X-D3(BJ) relaxations of a neutral species, with its vibrations, and its single points in four functionals and with spin–orbit coupling, and its ions at that structure, its Hartree–Fock orbitals and its dipole in small fields, in PySCF, 3 runs (4 to 14 atoms): 35 to 989 s each on 4 vCPUs (AMD EPYC).", "CCSD(T) in a quadruple-zeta basis, in PySCF, 6 runs (4 to 9 atoms): 9 to 128 s each on 4 vCPUs (AMD EPYC, Intel Xeon).", "ωB97X-D3(BJ) relaxations of a cation, with its vibrations, and its single points in four functionals and with spin–orbit coupling, in PySCF, 3 runs (4 to 14 atoms): 17 to 421 s each on 4 vCPUs (AMD EPYC).", "ωB97X-D3(BJ) relaxations of an anion, with its vibrations, and its single points in four functionals and with spin–orbit coupling, in PySCF, 3 runs (4 to 14 atoms): 29 to 438 s each on 4 vCPUs (AMD EPYC).", "CCSD(T) in a quadruple-zeta basis, in PySCF, 6 runs (14 atoms): 158 to 651 s each on 8 vCPUs (AMD EPYC)."]}